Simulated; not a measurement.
{"formula": "MgPtSb", "space_group": "F-43m", "property": "surface energy and work function", "of": {"face": "(1 0 0)", "termination": "half a plane of Pt, with MgSb at 1.57 Å beneath it as cut"}, "method": {"name": "r²SCAN on a slab", "program": "dft", "known_error": "In our r²SCAN tests, work functions were 0.2 eV too low on average and up to 0.7 (37 faces of 16 crystals), and five elements' mean surface energies within 21% of measurement; compounds' are untested."}, "notes": ["The surface stress is rough: in our test on one face of a metal, it went from 0.8 to 1.9 N/m with the mesh and the thickness.", "The cut leaves half of one plane on each side, and a face that ends in a whole plane can have very different values.", "The cut breaks 10.1 Mg–Pt (2.72 Å), 10.1 Mg–Sb (3.15 Å) and 10.1 Pt–Sb (2.72 Å) bonds per nm², for the two new faces together.", "The slab is bare and stoichiometric. A learned potential (PET-OMat) chose its cut and starting positions, from which r²SCAN relaxed it. A reconstruction may have been missed, and no other thickness was tried.", "The values leave out spin–orbit coupling."], "structure": {"cell": {"a": 6.293}, "sites": [["Mg", "4a", 0, 0, 0], ["Pt", "4c", 0.25, 0.25, 0.25], ["Sb", "4b", 0.5, 0.5, 0.5]], "relaxed_in": "r²SCAN", "starting_structure": "a calculated one from the Materials Project", "slab": {"atoms": 30, "thickness_A": 15.7, "surface_cell": {"a": 6.29, "b": 6.29, "gamma": 90.0}}}, "values": {"surface_energy_J_per_m2": 1.13, "work_function_eV": 4.49, "tensile_surface_stress_averaged_over_directions_N_per_m": 0.2, "outer_atoms_move_out_from_slab_middle_A": {"Pt": -0.42}}, "ground_state": {"method": "r²SCAN", "program": "dft", "energy_above_hull_meV_per_atom": 0, "magnetic_order": "none"}, "notes_on_the_results": {"notes": ["Another cut of this face gives 1.18 J/m², as the mean of its two sides."]}, "run_times": {"this_property": ["The learned potential PET-OMat, first guess at the structure, which DFT may not use (3 atoms): 8 s on 4 vCPUs (AMD EPYC).", "The learned potential PET-OMat, screening and relaxations of candidate slabs, 3 runs (at most 112 atoms): from 27 s (1 face) to 1.8 min (7 faces) on 16 vCPUs (AMD EPYC), summing to 2.7 min.", "r²SCAN relaxation in a fixed cell, 4 runs (cell with vacuum): from 12 s (12 atoms, 81 k-points, 5 steps) to 45 s (30 atoms, 36 k-points, 4 steps) on 16 vCPUs (AMD EPYC), summing to 1.9 min.", "r²SCAN single point, 5 runs: from 19 s (12 atoms, 169 k-points, cell with vacuum) to 73 s (3 atoms, 3,510 k-points) on 4 vCPUs (AMD EPYC), summing to 3.6 min.", "r²SCAN single point, 3 runs (cell with vacuum): from 19 s (15 atoms, 169 k-points) to 42 s (30 atoms, 81 k-points) on 16 vCPUs (AMD EPYC), summing to 1.7 min.", "Together these used 1.9 vCPU-hours.", "These runs were for 4 cuts of its faces together."]}}